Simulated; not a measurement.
{"formula": "La3Sb5O12", "space_group": "I-43m", "property": "electric field gradients and quadrupole couplings", "method": {"name": "r²SCAN", "program": "dft", "known_error": "In our tests on 74 crystals, 83 quadrupole couplings of various elements lay typically 10% from the measured ones, and within 25% four times in five, though small ones can be far off."}, "notes": ["The gradients are for atoms at rest. Vzz is the tensor's principal value of largest size. A coupling is the size of eQVzz/h, for the isotope's tabulated quadrupole moment Q (Stone, IAEA, INDC(NDS)-0833, 2021). A site's number counts its element's sites in the structure's order.", "Spin–orbit coupling is left out, which can move the gradients at and beside Sb. In our tests it moved some heavy elements' by next to nothing, and Bi's in Bi₂Se₃ by over half.", "The remaining notes are on the crystal's structure and ground state.", "The gap in r²SCAN is typically 20 to 30% too narrow, by our tests."], "values": {"sites": {"La": {"Vzz_1e21_V_per_m2": -20.7, "asymmetry": 0.0, "isotope": "139La", "quadrupole_coupling_size_MHz": 103, "highest_NQR_line_MHz": 22.1}, "Sb1": {"Vzz_1e21_V_per_m2": -31.4, "asymmetry": 0.0, "Vzz_axis": "along ⟨111⟩", "isotope": "121Sb", "quadrupole_coupling_size_MHz": 413, "highest_NQR_line_MHz": 124}, "Sb2": {"Vzz_1e21_V_per_m2": -38.3, "asymmetry": 0.62, "Vzz_axis": "along ⟨100⟩", "isotope": "121Sb", "quadrupole_coupling_size_MHz": 503, "highest_NQR_line_MHz": 142}, "O1": {"Vzz_1e21_V_per_m2": 7.72, "asymmetry": 0.23, "isotope": "17O", "quadrupole_coupling_size_MHz": 4.78, "highest_NQR_line_MHz": 1.42}, "O2": {"Vzz_1e21_V_per_m2": 7.64, "asymmetry": 0.51, "isotope": "17O", "quadrupole_coupling_size_MHz": 4.73, "highest_NQR_line_MHz": 1.36}}}, "structure": {"cell": {"a": 11.192}, "sites": [["La", "12d", 0.25, 0.5, 0], ["Sb", "8c", 0.2495, 0.2495, 0.2495], ["Sb", "12e", 0.2798, 0, 0], ["O", "24g", 0.0965, 0.0965, 0.3894], ["O", "24g", 0.1372, 0.1372, 0.6693]], "relaxed_in": "r²SCAN", "starting_structure": "a calculated one from the Materials Project"}, "ground_state": {"method": "r²SCAN", "program": "dft", "energy_above_hull_meV_per_atom": 0, "magnetic_order": "none"}, "notes_on_the_results": {"notes": ["By Löwdin's projections, Sb1's p orbital along the axis of Vzz holds 0.88 electrons, and the two across it 0.54 each on average; Sb2's p orbital along the axis of Vzz holds 0.91 electrons, and the two across it 0.54 each on average. These counts move charge from anions to cations, so they compare only between sites with like neighbours, and to about 0.03 electron. In our tests such counts followed large changes of a gradient, but not always those of about 10%."]}, "run_times": {"this_property": ["r²SCAN single point with electric field gradients (40 atoms, 4×4×4 k-mesh): 64 s on 4 vCPUs (AMD EPYC).", "r²SCAN single point (40 atoms, 4×4×4 k-mesh): 88 s on 4 vCPUs (AMD EPYC).", "Together these used 10 vCPU-minutes."]}}